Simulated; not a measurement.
{"material": "amorphous SiO₂/largely crystalline HfO₂ with an oxide layer of 50% Al and 50% Tm", "family": "dipole layers between amorphous silica and largely crystalline hafnia", "design": {"dopant": "Tm", "codopant": "Al", "share": 50}, "added_cations_1e14_per_cm2": {"Al": 3.63, "Tm": 3.63}, "method": "Learned potentials made this structure. NEP89 quenched the two films, and PET-MAD relaxed them, and then, with every mass set to 25 u, melted the middle of the stack at 5000 K, held it at 3200 K for 4.5 ps, cooled it to 1400 K in 9 ps and then to 100 K, and relaxed it. r²SCAN in our DFT code at 500 eV (PAW, Γ point, dipole correction) then relaxed it for up to 12 steps, towards 0.12 eV/Å. Atoms tagged 0 stayed where the potentials put them, and those tagged 2 moved as one body. The undoped stacks' and crystalline oxides' values were calculated beforehand in our DFT code, with the same PAW files. A threshold shift is the vacuum step of a blank, which is the same stack with a layer of HfO₂, less this stack's. The learned potential is poor for open 4f shells, so it melted Lu in place of Tm, and only the DFT relaxation tells the two apart. There Tm is trivalent, with its 4f electrons held in the core, so their levels are left out of the gap.", "check_against_measurements": "This method missed its check: for six elements, differences between mean shifts were 0.32 V off, where 0.25 was allowed and predicting no change gives 0.44. That supports a large change's direction, and not its size. The other quantities are unchecked. Measured with Al alone, in other stacks: +40 mV for each 10¹⁴/cm² (Suarez-Segovia et al., IEEE Electron Device Letters), and +0.12 V for 0.56 nm of its oxide (Zheng et al., IEEE Transactions on Electron Devices, 2022). No measured shift was compared for Tm.", "limits": "There is no silicon channel, gate metal or fixed charge, and the layer was put at the interface by hand. The potentials have no explicit long-range electrostatics. PET-MAD's energies favour large dipoles more than r²SCAN's do, so it probably exaggerates differences between layers. The slab's free faces can set its gap. The melt's height is fixed by an assumed volume for each oxide, which the added thickness mostly repeats.", "note": "This is one small glass. Its step scatters from glass to glass by 0.6 to 1.2 V, depending on the layer, so only the mean of many is a prediction. A state's shares are as our DFT code divides it among the atoms, and another division would give other shares.", "caution": "Some of these results are doubtful; see the notes after them.", "zero_of_the_shifts": "The blank only adds HfO₂ to HfO₂, which should shift nothing, yet its vacuum step lies 0.26 ± 0.05 V from that of the stack with no layer, for an unknown cause. So the zero of these shifts is unsure by about that much, and those from the blank were mostly more negative than the measured ones. This layer's mean shift is negative from the blank and positive from the stack with no layer, so the calculation doesn't show which way it moves a threshold.", "threshold_shift_of_all_cells_V": {"mean": -0.088, "standard_error": 0.086, "cells": 127, "mean_from_the_stack_with_no_layer": 0.173}, "r2SCAN": {"vacuum_step_hafnia_less_silica_eV": -0.258, "slab_gap_eV": 4.18, "highest_filled_state_shares": {"O": 0.95, "Si": 0.0, "Hf": 0.05, "Tm": 0.0, "Al": 0.0}, "lowest_empty_state_shares": {"O": 0.57, "Si": 0.04, "Hf": 0.34, "Tm": 0.03, "Al": 0.02}, "threshold_shift_V": -1.157, "largest_force_left_eV_per_angstrom": 0.123, "dopants": {"Al": {"effective_coordination_number": 4.42, "oxygen_bond_angstrom": 1.806, "share_of_its_oxygens_on_Si": 0.18, "share_of_its_oxygens_on_Hf": 0.88}, "Tm": {"effective_coordination_number": 5.36, "oxygen_bond_angstrom": 2.221, "share_of_its_oxygens_on_Si": 0.15, "share_of_its_oxygens_on_Hf": 0.95}}, "Si_O_Si_bridges": 44, "oxygens_on_one_Si": 8, "O_O_bonds": 0}, "structure_from_the_learned_potentials": {"cell_angstrom": [10.5, 10.5, 29.0], "elements": "O O O O O Si Si O Si Si Si O Si Si O O O Si O Si Si O O Si Si Si O O O O O Si O O O O O O O O Si O O O Si O O O O O O O O Si O O O Si Si O Si Si Si O Si O Si O O O O O Hf O O O Hf O Hf O O O O O O O Hf O O O Hf Hf O O O O Hf O O O O O O Hf Hf O Hf O Hf O O Hf O O Hf Hf O O Hf O Hf O Hf O Hf O Hf O O Hf O Hf O O Hf O O O O O O O Hf Hf Tm Al Tm O O O O O Al Tm O Al O O Al O O O O Tm", "tags": "10101100000011110010110100110001001100111010000101011100101101001011011021122222121211221221222121211111111222211122211221121112221212122121121111111111111111111111", "positions_angstrom": [[8.629, 8.128, 12.075], [6.463, 9.793, 5.431], [10.123, 4.782, 13.223], [7.145, 3.904, 5.812], [8.848, 2.612, 12.79], [9.151, 0.785, 9.129], [5.062, 9.721, 6.269], [4.737, 3.018, 6.355], [2.286, 0.317, 6.349], [1.471, 7.931, 7.618], [6.609, 5.971, 8.704], [3.157, 4.156, 8.085], [5.951, 4.331, 12.293], [2.494, 7.263, 10.37], [1.55, 8.01, 9.27], [4.519, 1.449, 11.424], [5.326, 6.929, 8.33], [5.747, 4.28, 6.547], [4.037, 7.773, 10.499], [3.699, 2.698, 7.545], [9.41, 9.492, 11.667], [5.322, 3.841, 10.836], [3.79, 0.089, 5.713], [8.188, 1.225, 13.366], [8.681, 3.822, 6.38], [6.807, 9.943, 8.698], [9.214, 10.0, 10.12], [4.671, 0.663, 13.985], [4.597, 8.189, 6.16], [6.177, 4.528, 8.098], [0.676, 4.201, 8.724], [4.31, 2.608, 10.312], [8.748, 3.639, 8.0], [8.982, 10.395, 5.492], [1.823, 7.329, 11.874], [6.518, 6.441, 10.305], [1.889, 9.407, 7.06], [8.011, 6.479, 7.984], [9.776, 2.079, 9.864], [7.522, 0.889, 8.955], [2.182, 4.298, 9.356], [4.516, 2.015, 8.764], [5.65, 3.059, 13.267], [9.978, 0.842, 7.708], [9.97, 1.032, 6.092], [5.452, 10.163, 7.808], [8.366, 7.775, 5.669], [2.74, 3.136, 10.368], [2.732, 6.909, 7.366], [0.623, 8.089, 14.057], [0.962, 0.732, 5.485], [5.786, 1.654, 16.429], [6.828, 0.894, 12.518], [1.425, 8.717, 12.774], [9.45, 2.54, 5.733], [2.49, 1.681, 7.222], [7.55, 4.768, 12.329], [7.912, 9.303, 6.01], [5.67, 7.835, 10.74], [6.393, 9.073, 9.975], [9.066, 6.73, 6.724], [9.033, 4.101, 12.205], [4.341, 6.862, 7.02], [4.889, 5.607, 6.115], [5.368, 1.519, 12.82], [9.337, 5.275, 6.042], [9.767, 3.59, 9.278], [5.827, 8.215, 12.342], [0.046, 7.358, 7.054], [2.437, 5.675, 10.117], [9.417, 4.399, 10.647], [7.828, 9.237, 7.644], [9.612, 9.323, 22.029], [1.056, 0.943, 18.68], [4.14, 3.734, 17.745], [0.224, 0.573, 21.749], [6.943, 7.572, 23.12], [5.792, 2.323, 23.559], [4.352, 2.321, 22.04], [2.984, 9.314, 23.502], [3.796, 0.762, 17.699], [0.54, 5.823, 23.565], [8.422, 6.003, 14.977], [5.792, 5.826, 23.559], [9.002, 4.762, 17.182], [9.858, 2.62, 19.895], [6.944, 4.073, 23.125], [2.982, 5.817, 23.513], [4.124, 9.361, 19.939], [0.225, 4.071, 21.752], [9.609, 2.323, 22.032], [0.044, 7.578, 19.18], [2.947, 0.571, 21.554], [5.472, 4.071, 21.743], [2.983, 2.313, 23.518], [1.49, 3.465, 17.653], [9.61, 5.823, 22.028], [4.178, 1.984, 19.909], [0.54, 2.32, 23.569], [10.384, 2.508, 15.574], [6.864, 6.671, 17.427], [1.21, 10.163, 15.799], [2.738, 9.588, 12.973], [9.83, 4.322, 15.357], [7.556, 7.361, 13.621], [2.869, 2.079, 15.704], [5.419, 2.291, 18.334], [5.474, 7.569, 21.734], [4.355, 5.819, 22.039], [2.95, 7.559, 21.553], [8.231, 2.326, 23.497], [3.219, 7.588, 19.465], [4.42, 5.492, 16.141], [4.311, 5.855, 19.861], [1.692, 7.568, 23.138], [1.69, 4.068, 23.145], [8.2, 4.073, 21.54], [6.924, 9.816, 17.221], [5.79, 8.39, 16.699], [8.2, 0.577, 21.54], [6.941, 0.573, 23.122], [9.766, 5.701, 19.833], [10.042, 9.129, 15.787], [8.231, 9.323, 23.49], [2.88, 0.378, 19.399], [9.596, 9.179, 19.887], [1.097, 1.421, 16.692], [2.947, 4.06, 21.561], [0.541, 9.32, 23.566], [4.357, 9.319, 22.031], [8.318, 8.668, 14.843], [1.692, 0.569, 23.14], [1.67, 8.832, 19.055], [0.228, 7.573, 21.744], [5.178, 5.5, 18.081], [5.792, 9.323, 23.552], [8.232, 5.827, 23.492], [9.746, 7.606, 17.218], [8.202, 7.571, 21.537], [7.602, 1.806, 18.273], [6.372, 4.084, 18.84], [5.47, 0.573, 21.737], [2.813, 4.046, 16.162], [4.398, 8.943, 13.796], [1.54, 5.964, 13.66], [4.406, 5.92, 14.432], [9.347, 0.65, 19.133], [4.402, 9.543, 15.744], [9.178, 0.063, 12.868], [3.095, 4.657, 14.172], [1.018, 5.235, 15.621], [7.95, 1.263, 14.933], [8.436, 6.384, 16.735], [8.425, 4.007, 19.203], [0.514, 9.426, 11.685], [4.27, 0.867, 15.869], [5.418, 5.644, 13.03], [9.424, 0.222, 16.958], [7.527, 0.892, 16.624], [3.33, 7.275, 14.096], [5.84, 7.552, 14.814], [1.676, 6.243, 19.137], [4.43, 7.528, 17.879], [1.265, 4.209, 19.624]]}, "structure_after_r2SCAN": {"cell_angstrom": [10.5, 10.5, 29.0], "elements": "O O O O O Si Si O Si Si Si O Si Si O O O Si O Si Si O O Si Si Si O O O O O Si O O O O O O O O Si O O O Si O O O O O O O O Si O O O Si Si O Si Si Si O Si O Si O O O O O Hf O O O Hf O Hf O O O O O O O Hf O O O Hf Hf O O O O Hf O O O O O O Hf Hf O Hf O Hf O O Hf O O Hf Hf O O Hf O Hf O Hf O Hf O Hf O O Hf O Hf O O Hf O O O O O O O Hf Hf Tm Al Tm O O O O O Al Tm O Al O O Al O O O O Tm", "tags": "10101100000011110010110100110001001100111010000101011100101101001011011021122222121211221221222121211111111222211122211221121112221212122121121111111111111111111111", "positions_angstrom": [[8.695, 8.086, 11.962], [6.463, 9.793, 5.431], [10.137, 4.794, 13.022], [7.145, 3.904, 5.812], [8.926, 2.67, 12.915], [9.157, 0.781, 9.126], [5.062, 9.721, 6.269], [4.737, 3.018, 6.355], [2.286, 0.317, 6.349], [1.471, 7.931, 7.618], [6.609, 5.971, 8.704], [3.157, 4.156, 8.085], [5.875, 4.259, 12.198], [2.503, 7.25, 10.344], [1.554, 8.009, 9.257], [4.47, 1.377, 11.38], [5.326, 6.929, 8.33], [5.747, 4.28, 6.547], [4.043, 7.762, 10.471], [3.699, 2.698, 7.545], [9.442, 9.469, 11.603], [5.303, 3.761, 10.739], [3.79, 0.089, 5.713], [8.194, 1.228, 13.298], [8.681, 3.822, 6.38], [6.807, 9.943, 8.698], [9.249, 9.966, 10.053], [4.808, 0.486, 13.863], [4.597, 8.189, 6.16], [6.177, 4.528, 8.098], [0.676, 4.201, 8.724], [4.264, 2.553, 10.298], [8.748, 3.639, 8.0], [8.982, 10.395, 5.492], [1.799, 7.331, 11.811], [6.535, 6.422, 10.29], [1.889, 9.407, 7.06], [8.011, 6.479, 7.984], [9.792, 2.072, 9.862], [7.527, 0.888, 8.961], [2.182, 4.283, 9.353], [4.516, 2.015, 8.764], [5.526, 3.026, 13.213], [9.978, 0.842, 7.708], [9.97, 1.032, 6.092], [5.452, 10.163, 7.808], [8.366, 7.775, 5.669], [2.7, 3.097, 10.347], [2.732, 6.909, 7.366], [0.56, 8.009, 13.929], [0.962, 0.732, 5.485], [5.74, 1.353, 16.352], [6.886, 1.044, 12.338], [1.42, 8.706, 12.722], [9.45, 2.54, 5.733], [2.49, 1.681, 7.222], [7.472, 4.661, 12.253], [7.912, 9.303, 6.01], [5.677, 7.808, 10.702], [6.396, 9.054, 9.949], [9.066, 6.73, 6.724], [8.987, 4.1, 12.122], [4.341, 6.862, 7.02], [4.889, 5.607, 6.115], [5.374, 1.47, 12.736], [9.337, 5.275, 6.042], [9.769, 3.576, 9.254], [5.875, 8.189, 12.278], [0.046, 7.358, 7.054], [2.453, 5.662, 10.096], [9.309, 4.396, 10.562], [7.828, 9.237, 7.644], [9.621, 8.964, 21.738], [0.992, 0.609, 18.505], [4.148, 3.499, 17.501], [0.234, 0.215, 21.458], [6.953, 7.214, 22.829], [5.801, 1.964, 23.268], [4.362, 1.962, 21.748], [2.993, 8.956, 23.211], [3.385, 0.533, 17.333], [0.549, 5.465, 23.274], [8.453, 5.884, 14.742], [5.802, 5.468, 23.268], [8.959, 4.404, 16.855], [9.879, 2.288, 19.634], [6.954, 3.715, 22.834], [2.992, 5.459, 23.222], [4.146, 9.024, 19.636], [0.235, 3.713, 21.462], [9.619, 1.965, 21.741], [0.058, 7.227, 18.953], [2.956, 0.213, 21.263], [5.482, 3.712, 21.452], [2.993, 1.955, 23.227], [1.577, 3.152, 17.434], [9.62, 5.465, 21.737], [4.168, 1.61, 19.616], [0.55, 1.962, 23.278], [10.603, 2.228, 15.341], [6.922, 6.413, 17.202], [1.23, 9.888, 15.678], [2.749, 9.528, 12.98], [9.822, 3.928, 15.069], [7.611, 7.298, 13.513], [2.956, 1.92, 15.345], [5.429, 2.125, 18.171], [5.483, 7.211, 21.443], [4.364, 5.461, 21.748], [2.959, 7.2, 21.262], [8.24, 1.968, 23.206], [3.233, 7.254, 19.181], [4.49, 5.185, 15.856], [4.326, 5.541, 19.58], [1.702, 7.21, 22.847], [1.7, 3.71, 22.854], [8.209, 3.714, 21.249], [6.941, 9.605, 17.166], [5.867, 8.166, 16.558], [8.209, 0.219, 21.249], [6.95, 0.215, 22.832], [9.797, 5.353, 19.545], [10.042, 8.921, 15.692], [8.241, 8.965, 23.199], [2.808, -0.017, 19.143], [9.61, 8.828, 19.619], [1.31, 1.155, 16.558], [2.957, 3.702, 21.27], [0.551, 8.962, 23.275], [4.366, 8.961, 21.74], [8.286, 8.629, 14.716], [1.702, 0.21, 22.85], [1.68, 8.519, 18.823], [0.237, 7.215, 21.453], [5.217, 5.25, 17.794], [5.802, 8.964, 23.261], [8.241, 5.468, 23.201], [9.762, 7.298, 17.014], [8.212, 7.212, 21.246], [7.614, 1.617, 18.098], [6.382, 3.861, 18.625], [5.48, 0.214, 21.446], [2.815, 3.826, 15.878], [4.418, 8.79, 13.72], [1.456, 5.924, 13.592], [4.349, 5.774, 14.228], [9.312, 0.318, 18.921], [4.477, 9.358, 15.638], [9.15, 0.062, 12.768], [3.019, 4.564, 13.933], [0.951, 4.938, 15.443], [7.898, 1.26, 14.852], [8.485, 6.076, 16.5], [8.446, 3.662, 18.919], [0.549, 9.487, 11.649], [4.252, 0.667, 15.681], [5.277, 5.607, 12.768], [9.352, -0.006, 16.75], [7.518, 0.667, 16.5], [3.297, 7.166, 14.038], [5.87, 7.378, 14.665], [1.7, 5.915, 18.84], [4.437, 7.223, 17.586], [1.318, 3.882, 19.382]]}, "notes_on_the_results": {"known_limit": "Where our DFT code holds a lanthanide's 4f shell in the core, it uses pslibrary's PAW files with an added f projector. That projector was set by agreement with VASP, so a repeat in VASP isn't wholly independent. "}, "run_times": ["melt and quench of 2 cells with the learned potential PET-MAD, 64 runs (164 atoms): 3,037 to 5,929 s each on 4 vCPUs (AMD EPYC, Intel Xeon).", "r²SCAN relaxation in our DFT code, 127 runs (164 atoms): 94 to 840 s each on 16 vCPUs (AMD EPYC, Intel Xeon).", "HSE06 single point in our DFT code, 4 runs (164 atoms): 530 to 1,198 s each on 16 vCPUs (AMD EPYC, Intel Xeon)."]}